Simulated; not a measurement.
{"formula": "Y2Se3", "space_group": "P2_1/m", "property": "refractive index and optical absorption", "method": {"name": "r²SCAN+rVV10 by independent particles, moved to HSE06's gap, without excitons, local fields, phonons or spin–orbit coupling", "program": "dft", "known_error": "In our tests on 54 crystals with direct gaps over 1.2 eV, it missed the refractive index measured below the gap by 3% on average, while Abbe numbers were about a quarter too high, and absorption near the edge was often only half the measured."}, "notes": ["The onsets share the error of HSE06's gap. In our tests on 150 semiconductors to which it gave 1 to 4 eV, HSE06 missed the measured gap by 0.3 eV on average, and was up to about 1 eV too narrow in ionic ones.", "The remaining notes are on the crystal's structure and ground state.", "The gap in r²SCAN+rVV10 is typically 20 to 30% too narrow, by our tests."], "caution": "Some of these results are doubtful; see the notes after them.", "values": {"refractive_index_at_long_wavelengths": 2.49, "electronic_permittivity": 6.19, "refractive_index_at_589_nm": 2.7, "refractive_index_at_589_nm_by_polarisation": {"at 35° from c": 2.61, "at 45° from a": 2.72, "along b": 2.77}, "birefringence_at_long_wavelengths": 0.116, "birefringence_at_589_nm": 0.16, "abbe_number": null, "onset_of_direct_absorption_at_1_per_μm_eV": 2.75, "onset_above_band_gap_eV": 0.44, "onset_of_direct_absorption_at_10_per_μm_eV": 3.17, "direct_absorption_at_589_nm_per_μm": 0, "efficiency_of_an_ideal_solar_cell_0.5_μm_thick_by_direct_absorption_percent": 9.3}, "structure": {"cell": {"a": 7.103, "b": 4.117, "c": 10.027, "beta": 99.83}, "sites": [["Y", "2e", 0.1537, 0.25, 0.142], ["Y", "2e", 0.2672, 0.25, 0.5312], ["Se", "2e", 0.5161, 0.25, 0.3311], ["Se", "2e", 0.7693, 0.25, 0.0212], ["Se", "2e", 0.9324, 0.25, 0.651]], "relaxed_in": "r²SCAN+rVV10", "starting_structure": "a calculated one from the Alexandria database"}, "ground_state": {"method": "r²SCAN+rVV10", "program": "dft", "energy_above_hull_meV_per_atom": 60, "magnetic_order": "none"}, "notes_on_the_results": {"notes": ["Every transition is moved up by 0.42 eV, which makes the least direct gap 2.31 eV, as in HSE06. That is also its band gap.", "The transition across r²SCAN+rVV10's least direct gap, at Γ, is forbidden or nearly so: its Kane energy 2|p|²/m is under 0.01 eV. The first transition at that point whose mean Kane energy is 1 eV or more lies 0.92 eV higher.", "Direct absorption that is under 1 per μm, but can still matter in a thick piece, begins at the least direct gap of 2.31 eV.", "Some polarisation reaches 1 per μm at 2.49 eV, and at 2.79 eV all of them do, a spread of 0.29 eV. The first polarisation lies at 44° from c and the last along b, 90° apart. In between, the strongest absorption falls back to 1.7 per μm, at 2.68 eV.", "Up to 9 eV, the mean ε₂, smoothed by 0.1 eV, has peaks of 7.5 at 4.4 eV and 8.0 at 6.6 eV.", "The mean index rises by 0.2221 from 656 to 486 nm, for an Abbe number of 7.7, which doesn't count, since the crystal absorbs at or near those wavelengths.", "Sunlight (AM1.5G) offers 8.8 mA/cm² above the band gap of 2.31 eV, of which a film 500 nm thick on a mirror, with no reflection at its front, absorbs 5.1. With only the radiative loss of a perfect absorber with that gap, a film's efficiency would be 9.3%.", "Spin–orbit coupling, which is left out, narrows the band gap by 0.08 eV, and may move the onsets by as much.", "The remaining notes are on the crystal's structure and ground state.", "The crystal lies 60 meV per atom above another structure of this formula, one from the Materials Project in space group Fddd."]}, "run_times": {"this_property": ["HSE06 single point with band energies (10 atoms, 36 k-points, bands at 5 k-points): 27 s on 16 vCPUs (Intel Xeon).", "r²SCAN+rVV10 single point with independent-particle optics (10 atoms, 60 k-points, 30-point k-mesh for the optics, 142 bands, k·p interpolation between the k-points): 79 s on 4 vCPUs (Intel Xeon).", "r²SCAN+rVV10 single point with independent-particle optics (10 atoms, 60 k-points, 1 k-point for the optics, 39 empty bands): 36 s on 4 vCPUs (Intel Xeon).", "Together these used 15 vCPU-minutes."]}}